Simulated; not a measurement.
{"formula": "FeNiAs4", "space_group": "P2/m", "property": "orbital make-up of the electronic states", "method": {"name": "r²SCAN, with Löwdin's projections of the states", "program": "our DFT code", "known_error": "In our tests on 61 crystals, our DFT code and VASP agreed within 0.05 eV on a centre and 1 point on a share nine times in ten, but another choice of orbitals often changes a share by 10 to 60% of itself, and typically moves a centre by 0.1 eV, or by 0.3 for an early metal's d and 0.7 for a metal's p."}, "notes": ["Our DFT code projects the states on free atoms' orbitals, made orthogonal by Löwdin's method, and our own script averages over energy, so counts and shares are approximate.", "A shell's centre is the mean energy of the middle 80% of its filled states, over all its element's atoms, and its marks are the means around their 10% and 90% points. Its count includes its share of the bonds, so a formally empty shell has one too.", "Energies are from the Fermi level, and states are counted down to −12 eV, or −17 for As 4s and As 4p. A shell may have gaps between its marks, so its centre is a mean and needn't be a level. Weight in a distant band can pull a mark far out, and the centre too.", "Densities of states are of both spins, and are converged to about 5%, except beside narrow peaks and in dips. Those at the Fermi level are averaged over about 0.1 eV, so beside a steep edge they take in its tail.", "The rest of the states lies in shells that aren't named, such as most elements' outer s, or in no orbital, as between the atoms. Most metals' empty p shells aren't projected on, so their neighbours' counts and shares take in part of that weight.", "The remaining notes are on the crystal's structure and ground state.", "r²SCAN can give a metal moments that are too large, or that the real one lacks, and can choose the wrong order."], "values": {"filled_shells": {"Fe 3d": {"electrons_per_atom": 7.0, "centre_eV": -2.03, "lower_mark_eV": -4.3, "upper_mark_eV": -0.8}, "Ni 3d": {"electrons_per_atom": 8.7, "centre_eV": -2.88, "lower_mark_eV": -4.4, "upper_mark_eV": -1.7}, "As 4s": {"electrons_per_atom": 1.7, "centre_eV": -11.31, "lower_mark_eV": -13.7, "upper_mark_eV": -6.5}, "As 4p": {"electrons_per_atom": 3.4, "centre_eV": -3.84, "lower_mark_eV": -8.0, "upper_mark_eV": -1.3}}, "states_at_the_fermi_level_per_eV_per_atom": 0.18, "mean_states_per_eV_per_atom_in_ranges_from_the_fermi_level": {"−1.5 to 0 eV": 0.55, "−0.3 to 0 eV": 0.16, "0 to 0.3 eV": 0.2, "0 to 1.5 eV": 0.45}, "shares_at_the_fermi_level_percent": {"As 4p": 48, "Fe 3d": 26, "Ni 3d": 16, "As 4s": 6, "the rest": 3}, "states_at_the_fermi_level_per_eV_per_atom_of_its_element": {"Fe 3d": 0.28, "Ni 3d": 0.18, "As 4s": 0.017, "As 4p": 0.13}}, "structure": {"cell": {"a": 5.076, "b": 3.156, "c": 5.892, "beta": 90.17}, "sites": [["Fe", "1a", 0, 0, 0], ["Ni", "1h", 0.5, 0.5, 0.5], ["As", "2m", 0.1842, 0, 0.3631], ["As", "2n", 0.3111, 0.5, 0.8692]], "relaxed_in": "r²SCAN", "starting_structure": "a calculated one from the Materials Project"}, "ground_state": {"method": "r²SCAN", "program": "our DFT code", "energy_above_hull_meV_per_atom": 0, "magnetic_order": "antiferromagnetic"}, "notes_on_the_results": {"notes": ["Within 1.5 eV of the Fermi level the density of states, per eV and atom and averaged over about 0.1 eV, is highest (0.98) at the lower end of that range. Within 1.5 eV of the Fermi level it is lowest (0.16) at −0.15 eV."]}, "run_times": {"this_property": ["Our DFT code, r²SCAN single point with density of states (12 atoms, 231 k-points, 1,638-point k-mesh for the density of states, spin-polarised): 59 s on 16 vCPUs (AMD EPYC)."]}}